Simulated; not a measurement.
{"formula": "LaCuBi2", "space_group": "P4/nmm", "property": "relaxed structure and formation energy", "method": {"name": "r²SCAN+rVV10", "program": "our DFT code"}, "notes": ["A learned potential took the relaxation's first steps, and DFT finished it. No distortion of lower symmetry was looked for, except any that an order of spins or orbitals brings, so the crystal may be unstable against one.", "The hull is built from a list of measured and predicted phases of these elements, in the same method. Most of those were relaxed by a learned potential and then loosely by DFT, which in a few left the potential's cell as it was.", "In our tests the cohesive energies of 22 transition metals missed by 0.4 eV per atom on average, and a compound carries its elements' errors in proportion.", "Without spin–orbit coupling, which lowers free atoms of Tl, Pb, Bi and Po, the cohesive energy is too high.", "A label such as Bi1 counts that element's sites, in the structure's order.", "The formation energy is relative to double hcp La, fcc Cu and rhombohedral Bi.", "Our list of phases has no other structure of this formula, so none was compared."], "structure": {"origin_choice": 2, "cell": {"a": 4.564, "c": 10.128}, "sites": [["La", "2c", 0.25, 0.25, 0.2386], ["Cu", "2a", 0.75, 0.25, 0], ["Bi", "2b", 0.75, 0.25, 0.5], ["Bi", "2c", 0.25, 0.25, 0.8495]], "relaxed_in": "r²SCAN+rVV10", "before_relaxation": {"source": "a calculated one from the Open Quantum Materials Database", "space_group": "P4/nmm", "origin_choice": 2, "cell": {"a": 4.605, "c": 10.078}, "sites": [["La", "2c", 0.25, 0.25, 0.2358], ["Cu", "2a", 0.75, 0.25, 0], ["Bi", "2b", 0.75, 0.25, 0.5], ["Bi", "2c", 0.25, 0.25, 0.844]]}}, "values": {"formation_energy_eV_per_atom": -0.652, "energy_above_hull_meV_per_atom": 14, "cohesive_energy_eV_per_atom": 4.02, "band_gap_eV": 0.0, "states_at_fermi_level_per_eV_per_atom": null, "unenhanced_sommerfeld_coefficient_mJ_per_K2_per_mol_of_atoms": null, "density_g_per_cm3": 9.77, "volume_Å3_per_atom": 26.37, "magnetic_order": "none", "formation_energy_with_spin_orbit_eV_per_atom": -0.637, "band_gap_with_spin_orbit_eV": 0.0, "states_at_fermi_level_with_spin_orbit_per_eV_per_atom": 0.33, "dimensions_of_bonding": 3, "is_polar": false, "nearest_neighbours_Å": {"Cu–Bi": 2.74, "Bi–Bi": 3.23, "La–Cu": 3.32}, "neighbours": {"La": "4 Cu at 3.32 Å and 8 Bi (4 at 3.35 and 4 at 3.50 Å) [1 more Bi at 3.94 Å]", "Cu": "4 Bi at 2.74 Å, 4 Cu at 3.23 Å and 4 La at 3.32 Å", "Bi1": "4 Bi at 3.23 Å and 4 La at 3.50 Å", "Bi2": "4 Cu at 2.74 Å and 4 La at 3.35 Å [1 more La at 3.94 Å]"}, "lowest_mixture_of_other_formulas": [{"formula": "LaBi2", "space_group": "C2/m", "share_of_atoms": 0.75, "formation_energy_eV_per_atom": -0.887, "structure_is_from": "our own calculations"}, {"formula": "Cu", "share_of_atoms": 0.25}], "energy_above_that_mixture_meV_per_atom": 14}, "notes_on_the_results": {"notes": ["The values with spin–orbit coupling rest on a further run, with no atom moved. All the others leave it out. In our tests on six compounds, our DFT code and VASP differed by 0.01 eV per atom on average in the coupling's effect on the formation energy. The coupling's change in the states at the Fermi level is only rough, above all near a band's edge, since its tetrahedra aren't corrected for the bands' curvature.", "The relaxed crystal is itself among the listed phases, one built by analogy.", "No lower state came from starting with parallel spins.", "No value is given for the states at the Fermi level or the Sommerfeld coefficient, since the k-mesh may be too coarse for them."], "on_the_method": {"known_error": "On compounds with a large volume per atom in our tests, it missed measured formation enthalpies by 0.06 eV per atom and volumes by 1.7% on average. Its competing phases and elements may have used any of our builds. Put on one zero, their energies agreed within 0.13 meV per atom in nine of ten, but about one magnetic run in fifty ended in another state."}}, "run_times": {"relaxation_and_ground_state": ["The learned potential PET-MAD, first guess at the structure, which DFT may not use (8 atoms): 10 s on 4 vCPUs (Intel Xeon).", "Our DFT code, r²SCAN+rVV10 single point, 5 runs (8 atoms): from 10 s (144 k-points, spin-polarised, light settings) to 23 s (432 k-points) on 4 vCPUs (AMD EPYC), summing to 73 s.", "Our DFT code, r²SCAN+rVV10 relaxation (8 atoms, 192 k-points, 5 steps): 13 s on 16 vCPUs (AMD EPYC).", "Our DFT code, r²SCAN+rVV10 single point with band energies (8 atoms, 216 k-points, bands at 121 k-points): 9 s on 16 vCPUs (AMD EPYC).", "Our DFT code, r²SCAN+rVV10 single point with density of states (8 atoms, 147 k-points, 1,176-point k-mesh for the density of states): 10 s on 16 vCPUs (AMD EPYC).", "Our DFT code, r²SCAN+rVV10+SOC single point with density of states (8 atoms, 147 k-points, 1,176-point k-mesh for the density of states): 26 s on 16 vCPUs (AMD EPYC).", "Together these used 21 vCPU-minutes."]}}